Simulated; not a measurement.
{"formula": "Ba3Hf2O7", "space_group": "I4/mmm", "property": "Seebeck coefficient against doping and temperature", "of": {"carriers": "holes"}, "method": {"name": "Boltzmann equation at a constant relaxation time, on r²SCAN's bands with spin–orbit coupling", "program": "The DFT code and BoltzTraP2 26.3.1", "known_error": "In our only tests with gaps over 1 eV in r²SCAN, on three oxides and TiCoSb, whose gaps reach 2.2 eV, it fell short of all 14 measured coefficients, typically by a third. Our checks add no k-points between the lines that a note describes, so a value can occasionally be off by several times what they show, above all where many bands cross near an edge, as in a supercell."}, "notes": ["Each mass is that of one parabolic band with as many holes and the same conductivity or Seebeck coefficient.", "The values without an axis are for grains of all orientations side by side.", "While one sign of carrier conducts, the coefficient depends on how the relaxation time changes with energy, and not on its length. The second set of values has scattering in proportion to the density of states, which in doped crystals missed measurements by more, nearly always falling short, and sometimes had the wrong sign.", "Doping only moves the Fermi level in the static crystal's bands, which is crude at 10²¹ per cm³. Phonon drag and polarons are left out, and whether the crystal can be so doped or so heated isn't calculated.", "The remaining notes are on the crystal's structure and ground state.", "The gap in r²SCAN is typically 20 to 30% too narrow, by our tests."], "caution": "Some of these results are doubtful; see the notes after them.", "values": {"net_doping_per_cm3": [1e+18, 1e+19, 1e+20, 1e+21], "seebeck_coefficient_microvolt_per_K": {"300 K": [734, 536, 340, 161], "600 K": [821, 623, 425, 231], "900 K": [865, 666, 468, 272]}, "seebeck_coefficient_with_scattering_by_density_of_states_microvolt_per_K": {"300 K": [663, 465, 269, 96], "600 K": [773, 575, 378, 191], "900 K": [828, 630, 432, 239]}, "seebeck_coefficient_by_axis_microvolt_per_K": {"a": {"300 K": [761, 563, 368, 190], "600 K": [851, 652, 454, 260], "900 K": [897, 699, 500, 304]}, "c": {"300 K": [720, 522, 326, 144], "600 K": [799, 600, 402, 207], "900 K": [833, 635, 436, 238]}}, "conductivity_over_relaxation_time_1e18_per_ohm_m_s": {"300 K": [0.011, 0.11, 1.1, 9.3], "600 K": [0.0073, 0.073, 0.72, 6.7], "900 K": [0.0058, 0.058, 0.58, 5.6]}, "conductivity_over_relaxation_time_by_axis_1e18_per_ohm_m_s": {"a": {"300 K": [0.0057, 0.057, 0.56, 5.3], "600 K": [0.0047, 0.047, 0.47, 4.5], "900 K": [0.0043, 0.043, 0.43, 4.3]}, "c": {"300 K": [0.022, 0.22, 2.1, 17], "600 K": [0.013, 0.13, 1.2, 11], "900 K": [0.0088, 0.088, 0.87, 8.2]}}, "fermi_level_below_the_valence_band_top_eV": {"300 K": [-0.16, -0.1, -0.04, 0.03], "600 K": [-0.38, -0.26, -0.14, -0.02], "900 K": [-0.62, -0.45, -0.27, -0.08]}, "conductivity_mass_in_electron_masses": {"300 K": [2.5, 2.5, 2.6, 3.0], "600 K": [3.9, 3.9, 3.9, 4.2], "900 K": [4.8, 4.8, 4.9, 5.1]}, "seebeck_mass_in_electron_masses": {"300 K": [6.5, 6.5, 6.5, 6.8], "600 K": [6.3, 6.3, 6.3, 6.2], "900 K": [5.9, 5.9, 5.9, 5.8]}, "highest_power_factor_over_relaxation_time_1e10_W_per_m_K2_s": {"300 K": 24, "600 K": 36, "900 K": 41}, "doping_at_that_power_factor_per_cm3": {"300 K": 1e+21, "600 K": 1e+21, "900 K": 1e+21}, "seebeck_coefficient_at_that_power_factor_microvolt_per_K": {"300 K": 164, "600 K": 231, "900 K": 272}, "gap_of_these_bands_eV": 4.15}, "structure": {"cell": {"a": 4.174, "c": 21.815}, "sites": [["Ba", "2a", 0, 0, 0], ["Ba", "4e", 0, 0, 0.1861], ["Hf", "4e", 0, 0, 0.4032], ["O", "2b", 0, 0, 0.5], ["O", "4e", 0, 0, 0.3078], ["O", "8g", 0, 0.5, 0.0958]], "relaxed_in": "r²SCAN", "starting_structure": "a calculated one from the Materials Project"}, "ground_state": {"method": "r²SCAN", "program": "dft", "energy_above_hull_meV_per_atom": 0, "magnetic_order": "none"}, "notes_on_the_results": {"notes": ["The bands have a gap of 4.15 eV, against a gap of 4.19 eV without spin–orbit coupling.", "Within 0.3 eV of their top, the valence bands have maxima at a point near k = (0.17, 0, 0) (4 valleys), at the zone-boundary point k = (0.5, 0.5, 0) (2 valleys, 0.03 eV lower), at the zone-boundary point k = (0, 0, 1) (one valley, 0.05 eV lower), at the zone-boundary point k = (0.5, 0, 0.5) (4 valleys, 0.06 eV lower) and further off at other points. Here k is in the reciprocal axes of the conventional cell. Valleys with a barrier of under 15 meV between them count as one. Where two bands cross, the interpolation can make the crossing look like a valley.", "The sums count the calculated bands' states within 1.2 eV of the band edges, with BoltzTraP2's limit on the Fermi function's argument (fd._FD_XMAX) set to 60. For the second set, our script finds the mean squared velocity at each energy in bins of 0.005 meV, on up to eight randomly shifted k-meshes.", "BoltzTraP2 interpolated the bands from 393 k-points that symmetry leaves distinct, and misses further points near the edges by about 1 meV. The crystal's lattice planes lie up to 10.9 Å apart, so each k-point near a band edge was put on a line of 12 across the zone, at right angles to those planes. As a check, the sums were repeated with lines of half as many, and with a Fourier series that is smoother from one line to the next, each time with other random shifts. That changes the given tables of Seebeck coefficients and conductivities by 2% or less, with a coefficient's size taken as at least 86 μV/K and at most 500.", "The highest power factor is sought among the dopings of 10¹⁷ to 10²¹ per cm³ that give the coefficient the carriers' own sign, and leave the Fermi level within 0.5 eV of the gap. At 600 and 900 K it is still rising at one of those limits."]}, "run_times": {"this_property": ["r²SCAN+SOC single point with band energies, 4 runs (12 atoms, 64 k-points): from 14 s (bands at 30 k-points) to 1.8 min (bands at 231 k-points) on 16 vCPUs, summing to 2.8 min.", "BoltzTraP2, band interpolation and Boltzmann transport, 3 runs (12 atoms, 16 bands): from 17 s to 23 s (both of those: 393 irreducible k-points) on 4 vCPUs (AMD EPYC), summing to 62 s.", "BoltzTraP2, band interpolation and search for valleys (12 atoms, 16 bands, 168 irreducible k-points): 5 s on 4 vCPUs (AMD EPYC).", "Together these used 49 vCPU-minutes."]}}